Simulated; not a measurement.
{"conductor": "Mo (bcc)", "space_group": "Im-3m (229)", "shape": "a free-standing (100) film", "atoms_in_the_bare_cut's_repeat": "Mo25", "nominal_thickness_nm_at_r²SCAN's_lattice": 3.94, "series": ["The (100) films of Mo (bcc)"], "about": "The ballistic conductance counts the channels that are open along the current, with the atoms at rest. It's the most that this perfect periodic structure could pass, with ideal contacts, and isn't a resistivity: a real line conducts far less once it's longer than a mean free path, and roughness can scatter its surface's states most.", "method": "Plane-wave PAW DFT in VASP, in r²SCAN, PBEsol, RPBE and PBEsol+SOC, at 450 eV, with the datasets Mo_pv, about 15 Å of vacuum and no dipole correction. The structure is r²SCAN's, and in PBEsol and RPBE it's scaled evenly to that method's own bulk volume, without being relaxed again. PBEsol+SOC adds spin–orbit coupling to PBEsol's converged potential, without further self-consistency. The self-consistent run, which gives the work function, has a Gaussian smearing of 0.06 eV, and k-points that span 60 Å or more. In its fixed potential we took the bands and their slopes at 120 k-points in r²SCAN. Our own script then continued each level linearly across its cell of that mesh, found the chemical potential at 300 K, and averaged the number of open channels over the electrons' energies. The bulk's values are calculated likewise, along the same direction. The nominal thickness is that of a layer that holds the conductor's atoms at the bulk's mean volume for an atom. The excess energy is at 0 K, over as much of the bulk crystal as its atoms make. 1 fΩ m² is 10⁻¹⁵ Ω m², and one quantum is 77.5 µS.", "structure_found_by": "It's a flat cut through the crystal. It keeps r²SCAN's bulk lattice along its plane, in the shortest repeat. PBEsol relaxed all its atoms, both as cut and from a shaken start with no symmetry. The shaken one ended no lower, to within 8 meV, so r²SCAN then relaxed the other. Longer repeats and other packings weren't searched, so it needn't be the lowest form, and a real film might reconstruct or break up. r²SCAN's relaxation has 0.1 eV of smearing, and k-points that span 40 Å or more. With those it also tried a start with parallel moments and one with mixed signs. No moment of 0.1 μB stayed that lowers the cell by 3 meV, so the final runs start with no spin.", "tests": "Our sums gave free electrons' exact conductance within 1% in one, two and three dimensions, but they can miscount at a node or a small gap, usually upwards, unless the mesh there is very fine. Several metals' bulk conductances are within about 1% of those that a second code, our DFT code, gave by another method, and CoSi's and CuAl2's within 3%. A finer mesh moved most tested bulks' by at most about 1%. In seven films, of Cu, Ru, Mo, NiAl, MoP, CoSi and NbAs, a cutoff of 600 eV, 5 Å more vacuum, denser k-points or a finer mesh for the bands moved r²SCAN's conductance by at most 1.1%, its excess energy by 0.4% and its work function by 0.03 eV (0.7%). ", "lab_check": "The conductance hasn't been checked against measurements. The work functions missed our check, on 24 clean faces of ten elements, in films of 1.5 nm or more, against Derry, Kern and Worth's recommended values (as arXiv:1902.07811 quotes them). On average r²SCAN's were 0.28 eV (5.9%) off, PBEsol's 0.20 eV (4.2%) and RPBE's 0.41 eV (8.7%), mostly too low, where our mark was 5%. Their changes between faces were 38 to 43% off, against a mark of 35%, though about 89% had the right sign.", "results": {"r²SCAN": {"ballistic_conductance_along": {"[001]": {"in_quanta_of_2e2_over_h_per_nm_of_width": 39.8, "per_area_of_the_cross_section_per_fOhm_m2": 0.782, "the_bulk's_per_fOhm_m2": 1.23, "over_the_bulk's": 0.635, "quanta_with_the_chemical_potential_shifted_by_eV": {"-0.2": 41.1, "-0.1": 42.4, "+0.1": 41.2, "+0.2": 43.6}, "conductivity_over_the_bulk's_if_all_states_had_one_lifetime": 0.43}, "[011]": {"in_quanta_of_2e2_over_h_per_nm_of_width": 39.1, "per_area_of_the_cross_section_per_fOhm_m2": 0.769, "the_bulk's_per_fOhm_m2": 1.15, "over_the_bulk's": 0.669, "quanta_with_the_chemical_potential_shifted_by_eV": {"-0.2": 41.3, "-0.1": 42.3, "+0.1": 40.8, "+0.2": 43.1}, "conductivity_over_the_bulk's_if_all_states_had_one_lifetime": 0.43}}, "density_of_states_at_the_chemical_potential_per_eV_and_atom_of_the_conductor": 0.588, "the_bulk's_density_of_states": 0.543, "work_function_eV": 3.74, "excess_energy_eV_per_atom": 0.174, "excess_energy_per_nominal_surface_J_m2": 3.51}, "PBEsol": {"lengths_scaled_by": 0.992, "ballistic_conductance_along": {"[001]": {"in_quanta_of_2e2_over_h_per_nm_of_width": 42.7, "per_area_of_the_cross_section_per_fOhm_m2": 0.847, "the_bulk's_per_fOhm_m2": 1.31, "over_the_bulk's": 0.645, "quanta_with_the_chemical_potential_shifted_by_eV": {"-0.2": 43.3, "-0.1": 46.3, "+0.1": 43.4, "+0.2": 48.0}, "conductivity_over_the_bulk's_if_all_states_had_one_lifetime": 0.452}, "[011]": {"in_quanta_of_2e2_over_h_per_nm_of_width": 42.6, "per_area_of_the_cross_section_per_fOhm_m2": 0.844, "the_bulk's_per_fOhm_m2": 1.23, "over_the_bulk's": 0.684, "quanta_with_the_chemical_potential_shifted_by_eV": {"-0.2": 43.4, "-0.1": 46.5, "+0.1": 43.2, "+0.2": 47.7}, "conductivity_over_the_bulk's_if_all_states_had_one_lifetime": 0.452}}, "density_of_states_at_the_chemical_potential_per_eV_and_atom_of_the_conductor": 0.627, "the_bulk's_density_of_states": 0.584, "work_function_eV": 3.96, "excess_energy_eV_per_atom": 0.175, "excess_energy_per_nominal_surface_J_m2": 3.58}, "RPBE": {"lengths_scaled_by": 1.0062, "ballistic_conductance_along": {"[001]": {"in_quanta_of_2e2_over_h_per_nm_of_width": 40.5, "per_area_of_the_cross_section_per_fOhm_m2": 0.79, "the_bulk's_per_fOhm_m2": 1.25, "over_the_bulk's": 0.634, "quanta_with_the_chemical_potential_shifted_by_eV": {"-0.2": 40.3, "-0.1": 43.7, "+0.1": 41.7, "+0.2": 45.4}, "conductivity_over_the_bulk's_if_all_states_had_one_lifetime": 0.435}, "[011]": {"in_quanta_of_2e2_over_h_per_nm_of_width": 40.1, "per_area_of_the_cross_section_per_fOhm_m2": 0.783, "the_bulk's_per_fOhm_m2": 1.17, "over_the_bulk's": 0.67, "quanta_with_the_chemical_potential_shifted_by_eV": {"-0.2": 40.5, "-0.1": 43.8, "+0.1": 41.6, "+0.2": 45.2}, "conductivity_over_the_bulk's_if_all_states_had_one_lifetime": 0.435}}, "density_of_states_at_the_chemical_potential_per_eV_and_atom_of_the_conductor": 0.65, "the_bulk's_density_of_states": 0.602, "work_function_eV": 3.65, "excess_energy_eV_per_atom": 0.152, "excess_energy_per_nominal_surface_J_m2": 3.03}, "PBEsol+SOC": {"lengths_scaled_by": 0.992, "ballistic_conductance_along": {"[001]": {"in_quanta_of_2e2_over_h_per_nm_of_width": 40.7, "per_area_of_the_cross_section_per_fOhm_m2": 0.805, "the_bulk's_per_fOhm_m2": 1.3, "over_the_bulk's": 0.622, "quanta_with_the_chemical_potential_shifted_by_eV": {"-0.2": 40.4, "-0.1": 42.3, "+0.1": 42.2, "+0.2": 45.6}, "conductivity_over_the_bulk's_if_all_states_had_one_lifetime": 0.427}, "[011]": {"in_quanta_of_2e2_over_h_per_nm_of_width": 40.8, "per_area_of_the_cross_section_per_fOhm_m2": 0.808, "the_bulk's_per_fOhm_m2": 1.22, "over_the_bulk's": 0.661, "quanta_with_the_chemical_potential_shifted_by_eV": {"-0.2": 40.7, "-0.1": 42.5, "+0.1": 42.4, "+0.2": 45.8}, "conductivity_over_the_bulk's_if_all_states_had_one_lifetime": 0.427}}, "density_of_states_at_the_chemical_potential_per_eV_and_atom_of_the_conductor": 0.631, "the_bulk's_density_of_states": 0.583}}, "agreement_on_the_conductance_per_area": {"[001]": {"range_across_methods_as_percent_of_their_mean": 8, "it_is": "below the bulk's in every method"}, "[011]": {"range_across_methods_as_percent_of_their_mean": 9, "it_is": "below the bulk's in every method"}}, "inside_the_film": {"about": "In r²SCAN. The shares of the conductance along [001] weigh each state by its projections on the atoms' spheres, which favour d orbitals.", "layers": 25, "spacings_of_the_top_layers_in_the_bulk_and_here_A": [[1.577, 1.369], [1.577, 1.645], [1.577, 1.536]], "percent_of_the_conductance_by_layer_from_the_top": [["Mo", 10.2], ["Mo", 2.5], ["Mo", 4.4], ["Mo", 2.8], ["Mo", 3.7], ["Mo", 3.1], ["Mo", 3.8], ["Mo", 3.5], ["Mo", 3.7], ["Mo", 3.4], ["Mo", 3.7], ["Mo", 3.5], ["Mo", 3.5], ["Mo", 3.5], ["Mo", 3.7], ["Mo", 3.4], ["Mo", 3.7], ["Mo", 3.5], ["Mo", 3.8], ["Mo", 3.1], ["Mo", 3.7], ["Mo", 2.8], ["Mo", 4.4], ["Mo", 2.5], ["Mo", 10.2]], "surface_states": {"about": "States with over three quarters of their weight within 5 Å of the outermost atoms. We haven't tested which of them are topological.", "percent_of_the_conductance": 18, "percent_of_the_atoms_that_lie_there": 32}}, "structure_in_r²SCAN": {"repeat_A": [[3.1541, 0.0, 0.0], [0.0, 3.1541, 0.0]], "currents'_directions": {"[001]": [1.0, 0.0, 0.0], "[011]": [0.707, -0.707, 0.0]}, "atoms_A": [["Mo", 0.0, 0.0, 7.642], ["Mo", 1.577, 1.577, 9.011], ["Mo", 0.0, 0.0, 10.656], ["Mo", 1.577, 1.577, 12.191], ["Mo", 0.0, 0.0, 13.797], ["Mo", 1.577, 1.577, 15.347], ["Mo", 0.0, 0.0, 16.945], ["Mo", 1.577, 1.577, 18.508], ["Mo", 0.0, 0.0, 20.098], ["Mo", 1.577, 1.577, 21.663], ["Mo", 0.0, 0.0, 23.247], ["Mo", 1.577, 1.577, 24.822], ["Mo", 0.0, 0.0, 26.4], ["Mo", 1.577, 1.577, 27.978], ["Mo", 0.0, 0.0, 29.553], ["Mo", 1.577, 1.577, 31.137], ["Mo", 0.0, 0.0, 32.702], ["Mo", 1.577, 1.577, 34.292], ["Mo", 0.0, 0.0, 35.855], ["Mo", 1.577, 1.577, 37.453], ["Mo", 0.0, 0.0, 39.003], ["Mo", 1.577, 1.577, 40.609], ["Mo", 0.0, 0.0, 42.144], ["Mo", 1.577, 1.577, 43.789], ["Mo", 0.0, 0.0, 45.158]]}, "run_times": ["r²SCAN relaxation of a bulk crystal, in VASP, 2 runs (1 atoms): 13 to 24 s each on 16 vCPUs (AMD EPYC).", "r²SCAN bands of a bulk crystal, in VASP (1 atoms): 185 s on 16 vCPUs (AMD EPYC).", "PBEsol relaxation of a bulk crystal, in VASP, 2 runs (1 atoms): 6 to 12 s each on 16 vCPUs (AMD EPYC).", "PBEsol bands of a bulk crystal, in VASP (1 atoms): 104 s on 16 vCPUs (AMD EPYC).", "RPBE relaxation of a bulk crystal, in VASP, 2 runs (1 atoms): 9 to 10 s each on 16 vCPUs (AMD EPYC).", "RPBE bands of a bulk crystal, in VASP (1 atoms): 79 s on 16 vCPUs (AMD EPYC).", "PBEsol bands with spin–orbit coupling of a bulk crystal, in VASP (1 atoms): 336 s on 16 vCPUs (AMD EPYC).", "PBEsol relaxation of a film, in VASP, 2 runs (25 atoms): 1,537 to 6,680 s each on 32 vCPUs (AMD EPYC, Intel Xeon).", "r²SCAN relaxation of a film, in VASP (25 atoms): 6,324 s on 32 vCPUs (Intel Xeon).", "r²SCAN single point of a film, in VASP, 2 runs (25 atoms): 4,439 to 12,386 s each on 32 vCPUs (AMD EPYC, Intel Xeon).", "r²SCAN bands of a film, in VASP (25 atoms): 6,791 s on 32 vCPUs (AMD EPYC).", "r²SCAN single point of a bulk crystal, in VASP (1 atoms): 25 s on 16 vCPUs (Intel Xeon).", "PBEsol bands of a film, in VASP (25 atoms): 2,987 s on 32 vCPUs (Intel Xeon).", "PBEsol single point of a bulk crystal, in VASP (1 atoms): 27 s on 16 vCPUs (Intel Xeon).", "RPBE bands of a film, in VASP (25 atoms): 1,918 s on 32 vCPUs (AMD EPYC).", "RPBE single point of a bulk crystal, in VASP (1 atoms): 15 s on 16 vCPUs (AMD EPYC).", "PBEsol bands with spin–orbit coupling of a film, in VASP (25 atoms): 5,943 s on 32 vCPUs (Intel Xeon)."]}